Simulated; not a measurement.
{"formula": "Tl2BeCl4", "space_group": "P2_1/m", "property": "band gap", "method": {"name": "HSE06, without phonons or spin–orbit coupling, but for the values that name the coupling", "program": "dft", "known_error": "In our tests on ten halides of Tl or Pb, HSE06 without spin–orbit coupling missed the measured gap by 0.3 eV on average, either way."}, "notes": ["HSE06's band edges were sought on its k-mesh, at points where the ground state's bands lie at or near their edges, and where its own levels pointed to a narrower gap. So a place that symmetry doesn't fix is usually taken from those bands, and is only rough.", "The change that spin–orbit coupling makes to the gap is from HSE06 made self-consistent with it.", "In our tests on five halides of Tl or Pb, HSE06's gap with the coupling was 0.4 to 1.0 eV narrower than the measured one.", "Coordinates of k are in the reciprocal axes of the conventional cell."], "structure": {"cell": {"a": 6.419, "b": 6.684, "c": 8.995, "beta": 110.03}, "sites": [["Tl", "2e", 0.1986, 0.25, 0.0279], ["Tl", "2e", 0.3299, 0.25, 0.5966], ["Be", "2e", 0.8245, 0.25, 0.2302], ["Cl", "2e", 0.5993, 0.25, 0.3417], ["Cl", "2e", 0.6694, 0.25, 0.9884], ["Cl", "4f", -0.0225, 0.5069, 0.7072]], "relaxed_in": "r²SCAN+rVV10", "starting_structure": "a calculated one from the Alexandria database"}, "values": {"band_gap_eV": 4.56, "gap_type": "indirect", "valence_top_at": "zone-boundary point k = (0.5, 0, 0)", "conduction_bottom_at": "near k = (0.49, 0.35, 0.01)", "least_direct_gap_eV": 4.62, "least_direct_gap_at": "near k = (0.49, 0.35, 0.01)", "band_gap_with_spin_orbit_eV": 4.28, "least_direct_gap_with_spin_orbit_eV": 4.34}, "ground_state": {"method": "r²SCAN+rVV10", "program": "dft", "energy_above_hull_meV_per_atom": 0, "band_gap_eV": 4.02, "band_gap_with_spin_orbit_eV": 3.72, "magnetic_order": "none"}, "run_times": {"this_property": ["HSE06 single point with band energies, 2 runs (14 atoms): 13 s (18 k-points, bands at 7 k-points) and 16 s (12 k-points, bands at 2 k-points) on 16 vCPUs.", "HSE06+SOC single point with band energies (14 atoms, 12 k-points, bands at 2 k-points): 88 s on 16 vCPUs (AMD EPYC).", "Together these used 31 vCPU-minutes."]}}